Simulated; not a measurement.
{"formula": "CaNbO4", "space_group": "P-1", "property": "Seebeck coefficient against doping and temperature", "of": {"carriers": "electrons"}, "method": {"name": "Boltzmann equation at a constant relaxation time, on r²SCAN's bands with spin–orbit coupling", "program": "The DFT code and BoltzTraP2 26.3.1", "known_error": "In our only tests with gaps over 1 eV in r²SCAN, on three oxides and TiCoSb, whose gaps reach 2.2 eV, it fell short of all 14 measured coefficients, typically by a third."}, "notes": ["BoltzTraP2 interpolated the bands from 382 k-points that symmetry leaves distinct, and misses further points near the edges by about 1 meV.", "Each mass is that of one parabolic band with as many electrons and the same conductivity or Seebeck coefficient.", "The values without an axis are for grains of all orientations side by side. In so low a symmetry the axes are the conductivity's principal ones, which are found anew at each doping and temperature.", "While one sign of carrier conducts, the coefficient depends on how the relaxation time changes with energy, and not on its length. The second set of values has scattering in proportion to the density of states, which in doped crystals missed measurements by more, nearly always falling short, and sometimes had the wrong sign.", "Doping only moves the Fermi level in the static crystal's bands, which is crude at 10²¹ per cm³. Phonon drag and polarons are left out, and whether the crystal can be so doped or so heated isn't calculated.", "The remaining notes are on the crystal's structure and ground state.", "In a wide-gap oxide of Ti, V, Nb, Ta, Mo or W, the gap in r²SCAN is typically 0 to 15% below the measured edge of absorption, by our tests."], "caution": "Some of these results are doubtful; see the notes after them.", "structure": {"cell": {"a": 5.289, "b": 5.408, "c": 6.408, "alpha": 70.84, "beta": 78.31, "gamma": 83.44}, "sites": [["Ca", "2i", 0.2029, 0.4249, 0.235], ["Nb", "2i", 0.2723, 0.0827, 0.8496], ["O", "2i", 0.0158, 0.8058, 0.9269], ["O", "2i", 0.1766, 0.3476, 0.6175], ["O", "2i", 0.4873, 0.0544, 0.3848], ["O", "2i", 0.4966, 0.7532, 0.041]], "relaxed_in": "r²SCAN", "starting_structure": "a calculated one from the Alexandria database"}, "values": {"net_doping_per_cm3": [1e+18, 1e+19, 1e+20, 1e+21], "seebeck_coefficient_microvolt_per_K": {"300 K": [-683, -485, -289, -108], "600 K": [-755, -557, -359, -165], "900 K": [-795, -597, -398, -202]}, "seebeck_coefficient_with_scattering_by_density_of_states_microvolt_per_K": {"300 K": [-627, -430, -236, -64], "600 K": [-707, -509, -311, -118], "900 K": [-753, -554, -356, -160]}, "seebeck_coefficient_by_axis_microvolt_per_K": {"best conducting": {"300 K": [-689, -490, -295, -115], "600 K": [-762, -564, -366, -171], "900 K": [-799, -601, -402, -205]}, "second": {"300 K": [-679, -481, -284, -98], "600 K": [-745, -546, -348, -152], "900 K": [-784, -586, -388, -190]}, "third": {"300 K": [-672, -474, -278, -100], "600 K": [-752, -554, -356, -166], "900 K": [-804, -606, -408, -215]}}, "conductivity_over_relaxation_time_1e18_per_ohm_m_s": {"300 K": [0.0097, 0.097, 0.96, 8.2], "600 K": [0.0065, 0.065, 0.64, 5.6], "900 K": [0.0044, 0.044, 0.43, 3.9]}, "conductivity_over_relaxation_time_by_axis_1e18_per_ohm_m_s": {"best conducting": {"300 K": [0.015, 0.15, 1.5, 13], "600 K": [0.011, 0.11, 1.1, 9.4], "900 K": [0.0074, 0.074, 0.74, 6.6]}, "second": {"300 K": [0.01, 0.1, 1.0, 8.5], "600 K": [0.0066, 0.066, 0.65, 5.4], "900 K": [0.0042, 0.042, 0.42, 3.6]}, "third": {"300 K": [0.0035, 0.035, 0.34, 2.7], "600 K": [0.0022, 0.022, 0.22, 1.8], "900 K": [0.0015, 0.015, 0.15, 1.3]}}, "fermi_level_above_the_conduction_band_bottom_eV": {"300 K": [-0.14, -0.08, -0.02, 0.06], "600 K": [-0.35, -0.23, -0.11, 0.02], "900 K": [-0.58, -0.4, -0.23, -0.04]}, "conductivity_mass_in_electron_masses": {"300 K": [2.9, 2.9, 2.9, 3.5], "600 K": [4.3, 4.3, 4.4, 5.1], "900 K": [6.4, 6.4, 6.5, 7.3]}, "seebeck_mass_in_electron_masses": {"300 K": [4.3, 4.3, 4.3, 3.9], "600 K": [3.8, 3.8, 3.8, 3.5], "900 K": [3.4, 3.4, 3.4, 3.2]}, "highest_power_factor_over_relaxation_time_1e10_W_per_m_K2_s": {"300 K": 11, "600 K": 15, "900 K": 16}, "doping_at_that_power_factor_per_cm3": {"300 K": 4e+20, "600 K": 7e+20, "900 K": 1e+21}, "seebeck_coefficient_at_that_power_factor_microvolt_per_K": {"300 K": -168, "600 K": -190, "900 K": -202}, "gap_of_these_bands_eV": 3.52}, "ground_state": {"method": "r²SCAN", "program": "dft", "energy_above_hull_meV_per_atom": 67, "magnetic_order": "none"}, "notes_on_the_results": {"notes": ["The bands have a gap of 3.52 eV, against a gap of 3.53 eV without spin–orbit coupling.", "Within 0.3 eV of their bottom, the conduction bands have minima at a point near k = (−0.32, 0.25, 0.45) (2 valleys) and at a point near k = (−0.14, 0.08, 0.48) (2 valleys, 0.21 eV higher). Here k is in the reciprocal axes of the conventional cell. Valleys with a barrier of under 15 meV between them count as one.", "The highest power factor is sought among the dopings of 10¹⁷ to 10²¹ per cm³ that give the coefficient the carriers' own sign, and leave the Fermi level within 0.5 eV of the gap. At 900 K it is still rising at one of those limits."]}, "run_times": {"this_property": ["r²SCAN+SOC single point with band energies, 2 runs (12 atoms, 60 k-points): 34 s (bands at 122 k-points) and 48 s (bands at 300 k-points) on 16 vCPUs (AMD EPYC).", "BoltzTraP2, band interpolation and Boltzmann transport (12 atoms, 9 bands, 382 irreducible k-points): 6 s on 4 vCPUs (AMD EPYC).", "BoltzTraP2, band interpolation and search for valleys (12 atoms, 9 bands, 382 irreducible k-points): 3 s on 4 vCPUs (AMD EPYC).", "Together these used 22 vCPU-minutes."]}}